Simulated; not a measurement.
{"formula": "La7CuBr12", "space_group": "R-3", "property": "band gap", "method": {"name": "HSE06, without phonons or spin–orbit coupling", "program": "dft", "known_error": "In our tests HSE06 closed several narrow gaps, of up to 0.3 eV, and an optical one of 0.75 eV. A zero can also be false where the real crystal has a lower symmetry."}, "notes": ["The calculation keeps the crystal's symmetry, so it could miss a gap that needs orbitals or charges to order, or atoms to pair.", "The remaining notes are on the crystal's structure and ground state.", "r²SCAN binds monovalent Cu in halides too weakly against divalent Cu and the metal, by 0.3 to 0.5 eV for each Cu atom in our tests against measurement. So it makes the real CuCl, CuBr and CuI unstable, and halides with less Cu too stable."], "structure": {"cell": {"a": 15.37, "c": 10.043}, "sites": [["La", "3a", 0, 0, 0], ["La", "18f", 0.0448, 0.1674, 0.3304], ["Cu", "3b", 0, 0, 0.5], ["Br", "18f", 0.0286, 0.5915, 0.1625], ["Br", "18f", 0.0513, 0.1922, 0.8506]], "relaxed_in": "r²SCAN+rVV10", "starting_structure": "a calculated one from the Alexandria database"}, "values": {"band_gap_eV": 0.0}, "ground_state": {"method": "r²SCAN+rVV10", "program": "dft", "energy_above_hull_meV_per_atom": 53, "band_gap_eV": 0.0, "magnetic_order": "none"}, "run_times": {"this_property": ["HSE06 single point with band energies (20 atoms, 3×3×3 k-mesh, bands at 6 k-points): 60 s on 32 vCPUs (Intel Xeon).", "HSE06 single point (20 atoms, 3×3×3 k-mesh): 22 s on 32 vCPUs (Intel Xeon).", "Together these used 44 vCPU-minutes."]}}